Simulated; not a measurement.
{"formula": "Y6Ni2In", "space_group": "Immm", "property": "Bader charges", "method": {"name": "r²SCAN, with Bader's analysis of the density", "program": "our DFT code", "known_error": "In our tests on over 100 crystals, our DFT code's and VASP's mean charges of an element differed by 0.01 e in the median, and by about 0.3 e at most, in perchlorates, where our DFT code's match a calculation with all the electrons."}, "notes": ["Sites are numbered by element in the order of the structure's list, and are given only where an element's atoms differ by 0.05 e or more.", "A Bader charge is not an oxidation state: in a salt it's usually smaller, and in an alloy it also counts how the atoms share the space.", "Our own script averages the atoms' charges, and gives any maximum of the density on a bond between two like atoms of a non-metal or metalloid to those atoms.", "Electrons between the atoms, as in an electride, count as an atom's unless the density has a maximum there."], "structure": {"cell": {"a": 9.42, "b": 9.781, "c": 10.057}, "sites": [["Y", "8l", 0, 0.2951, 0.2306], ["Y", "8m", 0.1935, 0, 0.1742], ["Y", "8n", 0.2922, 0.318, 0], ["Ni", "4g", 0, 0.1439, 0], ["Ni", "4i", 0, 0, 0.378], ["In", "2b", 0, 0.5, 0.5], ["In", "2d", 0.5, 0, 0.5]], "relaxed_in": "r²SCAN", "starting_structure": "a calculated one from the Alexandria database"}, "values": {"mean_charges_e": {"Y": 1.1, "Ni": -2.1, "In": -2.38}, "charges_of_unlike_sites_e": {"Y1": 0.79, "Y2": 1.24, "Y3": 1.26, "Ni1": -2.04, "Ni2": -2.16, "In1": -2.55, "In2": -2.21}, "mean_basin_volumes_Å3": {"Y": 21.9, "Ni": 27.9, "In": 44.6}}, "ground_state": {"method": "r²SCAN", "program": "our DFT code", "energy_above_hull_meV_per_atom": 7, "magnetic_order": "none"}, "run_times": {"this_property": ["Our DFT code, r²SCAN single point with Bader charges (18 atoms, 192 k-points): 24 s on 16 vCPUs (AMD EPYC)."]}}